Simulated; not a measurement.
{"formula": "CeScO3", "space_group": "Pnma", "property": "a calculation that gave no result", "of": {"calculation": "the phonons' Boltzmann equation", "settings": {"functional": "r2SCAN+U", "temperature": 300, "grain": 100}}, "method": {"name": "the phonons' Boltzmann equation, for the crystal as relaxed in r²SCAN+U (U = 1 eV on Ce)", "program": "dft"}, "notes": ["The remaining notes are on the crystal's structure and ground state.", "In our tests on UO₂, CeO₂ and CeF₃, the gap in r²SCAN+U was about 1 to 3 eV too narrow (against the measured gaps in Chen and Kaltsoyannis, J. Phys. Chem. C 126, 11426, 2022; Lukens et al., Chemical Science, 2023; and Itoh et al., Journal of Luminescence, 2009).", "r²SCAN+U can choose the wrong magnetic order, or give one to a crystal that really has none."], "caution": "The crystal's structure or ground state is in some doubt; see the notes after the results.", "structure": {"cell": {"a": 5.808, "b": 8.049, "c": 5.626}, "sites": [["Ce", "4c", 0.0527, 0.25, 0.4877], ["Sc", "4a", 0, 0, 0], ["O", "4c", 0.4623, 0.25, 0.6045], ["O", "8d", 0.201, 0.5546, 0.6999]], "relaxed_in": "r²SCAN+U (U = 1 eV on Ce)", "starting_structure": "a calculated one from the Materials Project"}, "ground_state": {"method": "r²SCAN+U", "program": "dft", "energy_above_hull_meV_per_atom": 0, "magnetic_order": "antiferromagnetic", "kind_of_order_is_decided_in_this_method": false}, "notes_on_the_results": {"notes": ["It was stopped before it finished.", "The remaining notes are on the crystal's structure and ground state.", "Learned potentials relaxed some other structures of this formula and put them higher, and DFT didn't calculate them, so one may still be lower.", "The magnetic order is undecided, since the lowest states are too close to rank with confidence.", "The gap depends on the order: in r²SCAN+U and on the same k-points, another state, with a net moment of 0.5 μB per formula unit, has a gap that is 0.16 eV narrower."]}, "run_times": {"this_calculation": ["Drawing of randomly displaced supercells: 2 s on 4 vCPUs (AMD EPYC).", "PBEsol+U single point, 5 runs (20 atoms, spin-polarised): from 28 s (24 k-points, light settings) to 3.3 min (150 k-points) on 4 vCPUs (AMD EPYC), summing to 6.8 min.", "PBEsol+U search for the lowest filling of the orbitals, 2 runs (20 atoms, 12 k-points, spin-polarised, light settings): 24 to 46 s each on 4 vCPUs (AMD EPYC).", "r²SCAN+U single point, with its SCF unconverged, 50 runs (spin-polarised): from 9.9 min (100 atoms, 4 k-points) to 49 min (100 atoms, 12 k-points) on 16 vCPUs (AMD EPYC), summing to 17 h.", "r²SCAN+U single point, 24 runs (spin-polarised): from 15 min (60 atoms, 6 k-points) to 78 min (60 atoms, 18 k-points) on 16 vCPUs (AMD EPYC), summing to 16 h.", "r²SCAN+U single point, 19 runs (spin-polarised): from 47 min (80 atoms, 2×2×2 k-mesh) to 2.8 h (100 atoms, 12 k-points) on 32 vCPUs, summing to 23 h.", "PBEsol+U relaxation (20 atoms, 36 k-points, spin-polarised, 8 steps): 88 s on 16 vCPUs (AMD EPYC).", "PBEsol+U single point with band energies, 2 runs (20 atoms, 150 k-points, spin-polarised): 46 s (bands at 14 k-points) and 58 s (bands at 72 k-points) on 16 vCPUs (AMD EPYC).", "PBEsol+U DFPT permittivity and Born charges with their ground state (20 atoms, 72 k-points, 288-point k-mesh for the field's response in a reduced basis, spin-polarised): 5.2 min on 16 vCPUs (AMD EPYC).", "Together these used 1256 vCPU-hours."]}}